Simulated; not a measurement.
{"formula": "AgBiSe2", "space_group": "R-3m", "property": "Bader charges", "method": {"name": "r²SCAN, with Bader's analysis of the density", "program": "our DFT code", "known_error": "In our tests on over 100 crystals, our DFT code's and VASP's mean charges of an element differed by 0.01 e in the median, and by about 0.3 e at most, in perchlorates, where our DFT code's match a calculation with all the electrons."}, "notes": ["A Bader charge is not an oxidation state: in a salt it's usually smaller, and in an alloy it also counts how the atoms share the space.", "Our own script averages the atoms' charges, and gives any maximum of the density on a bond between two like atoms of a non-metal or metalloid to those atoms.", "The values leave out spin–orbit coupling.", "The remaining notes are on the crystal's structure and ground state.", "A measured crystal that otherwise matches it is reported with a distortion to a lower symmetry, which the calculated one lacks.", "r²SCAN puts Cu's and Ag's filled d levels too high, so such a compound's gap is typically 0.6 to 1.1 eV too narrow, and can close.", "With spin–orbit coupling a gap in r²SCAN is usually too narrow, so it needn't be nearer the real one than the gap without."], "caution": "The crystal's structure or ground state is in some doubt; see the notes after the results.", "structure": {"cell": {"a": 4.171, "c": 19.801}, "sites": [["Ag", "3a", 0, 0, 0], ["Bi", "3b", 0, 0, 0.5], ["Se", "6c", 0, 0, 0.2538]], "relaxed_in": "r²SCAN", "starting_structure": "a measured one from the Crystallography Open Database"}, "values": {"mean_charges_e": {"Ag": 0.41, "Bi": 1.11, "Se": -0.76}, "mean_basin_volumes_Å3": {"Ag": 19.9, "Bi": 23.8, "Se": 27.9}}, "ground_state": {"method": "r²SCAN", "program": "our DFT code", "energy_above_hull_meV_per_atom": 0, "magnetic_order": "none"}, "notes_on_the_results": {"notes": ["The remaining notes are on the crystal's structure and ground state.", "The crystal's relaxation began in space group P-3m1 with 12 atoms in the primitive cell, and ended within 0.03 Å of the higher symmetry of space group R-3m.", "Learned potentials relaxed some other structures of this formula and put them higher, and DFT didn't calculate them, so one may still be lower."]}, "run_times": {"this_property": ["Our DFT code, r²SCAN single point with Bader charges (4 atoms, 392 k-points): 6 s on 4 vCPUs (AMD EPYC)."]}}